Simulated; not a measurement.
{"title": "Dissociative adsorption, on bare cubic TaN(100), distorted: SiH₃(NiPr₂) dissociates at its bond to NiPr₂", "sort": "dissociative adsorption", "process": "Steps of this sort occur in chemical vapour and atomic layer deposition. These molecules and this surface are one of many combinations that were calculated for comparison, and need not be a working process.", "equation": "SiH₃(NiPr₂) → SiH₃* + NiPr₂*", "notation": "A star marks what is bound to the surface. NiPr₂ is diisopropylamido.", "surface": "bare cubic TaN(100), distorted", "molecules": ["SiH₃(NiPr₂), (diisopropylamino)silane (DIPAS)"], "series": [{"series": "on several surfaces: SiH₃(NiPr₂) dissociates at its bond to NiPr₂", "what_changes": "the surface", "here": "bare cubic TaN(100), distorted"}, {"series": "on bare cubic TaN(100), distorted: SiH₃L dissociates at its bond to L", "what_changes": "the ligand L", "here": "NiPr₂"}], "method": {"slab": "The slab was cut from the bulk crystal, with 3 atomic layers. The lowest is held at the bulk's places. The best arrangements from annealing with the learned potential PET-MAD-S were at most 0.01 eV lower in DFT. The cell has r²SCAN+rVV10's own lattice constants. Real cubic TaN has vacancies. This perfect, thin slab distorts, which lifts one top N in four and lowers the energy by about 0.17 eV for each top Ta. That pattern is this cell's, not a measured one, and an adsorbate can change it. For this record DFT relaxed all but the 32 held atoms of the slab's 96 (Ta₄₈N₄₈), in a periodic cell of 12.41 by 12.41 Å at 90° (1.54 nm²) that is 22.5 Å high.", "dft": "Plane-wave PAW DFT in our DFT code, with a cutoff of 510 eV (around which the plane waves fade out), a 3×3 mesh of k-points centred on Γ, Gaussian smearing of 0.2 eV and a dipole correction. Each gas is one molecule in a box, at the same cutoff. Structures were converged on r²SCAN+rVV10's own forces, to 0.03 eV/Å unless a doubt says otherwise, by our optimiser, in which a learned potential only chooses the next point. Each energy is then a single point with a search for lower electronic states, magnetic ones included. The values in rev-vdW-DF2 and RPBE are such single points on r²SCAN+rVV10's structures, and not those methods' own minima or saddles. RPBE has no dispersion term, so can put a state that dispersion binds, as it does a large adsorbed molecule, far too high.", "search": "Paths were searched with the potential PET-MAD (PET-MAD-S 1.6, learned from r²SCAN without spin), with D3(BJ) added. From 9 choices of reacting atoms it relaxed 323 poses with the bonds half made, tried to climb from 50 of them to saddles, and drove the bonds from 30 other starts, and found 46 paths, repeats included. The choices were of these sorts: with the molecule's Si brought to an N atom bonded to five Ta, and its N to a Ta atom bonded to five N; over one Ta atom; with the molecule's Si brought to a Ta atom bonded to five N, and its N to a Ta atom bonded to five N; with only the ligand brought to a Ta atom bonded to five N. A second learned potential made 187 further searches for saddles and relaxed 200 poses of the adsorbed gas. 6 of the lowest paths were then tried in DFT. The record gives one that runs downhill from the gas if there is one, and otherwise the lowest, preferring those without side reactions. Each saddle has a negative curvature in DFT, and was followed down on both sides. A lower path, or another reaction altogether, may exist. Any barrier between the gas and the path's start wasn't searched for in DFT.", "zero_point_terms": "They are harmonic, from the vibrations of 19 atoms at and around the reacting bonds, with all the others held. Each is for r²SCAN+rVV10's own states, and needn't suit a method whose value is between others. None is given for a value whose free molecule isn't wholly among those atoms.", "warnings": "The optimiser's points go through the program's interface for dynamics, which can warn of a trajectory's energy whenever the search jumps to an unrelated structure. A real change of electronic state at a given structure shows against its single point, and is then listed as a doubt."}, "known_errors": ["This sort of step missed our check against measurements. Against 10 barriers from the gas to the dissociation of H₂, CH₄ and NH₃ on elemental metals, derived from experiments, r²SCAN+rVV10 was off by 0.34 eV on average (55% of their mean size), and too low in 9. Of 24 differences over 0.3 eV between those cases, r²SCAN+rVV10 had the right sign in 24, and was off by 0.26 eV (35%) on average. Most of the references are for a rigid face, where ours relaxes. That of H₂ on Ru is on the way in from the gas, where ours is a later saddle. No precursor was checked.", "In 97 random steps of this kind, searched with one potential, a second search with twice the tries found a path more than 0.1 eV lower, or one with no barrier, in 16, where barriers averaged 0.9 eV. Three slower ones hadn't ended, and neither search can find a mechanism that wasn't among its routes.", "On our structures, mostly of non-metals, VASP's single points repeated 133 of r²SCAN+rVV10's barriers to 0.008 eV on average (1% of their mean size), and 159 reaction energies to 0.012 eV (1%). A finer k-mesh moved such values by under 0.01 eV on average (under 1%), and by 0.17 eV at most.", "This face's energies depend on the slab's thickness. Molecules and reactions weren't tested so. ", "Energies are electronic ones, extrapolated to no smearing, with no zero-point, thermal or entropy terms and no spin–orbit coupling. They hold for this slab and coverage, and the slab's size wasn't varied for this case."], "doubts": ["Some of these results are doubtful; see the notes after them."], "reacting_bonds": {"site_and_mechanism": "with the molecule's Si brought to an N atom bonded to five Ta, and its N to a Ta atom bonded to five N", "bonds_to_break": ["Si97–N104"], "pairs_that_the_search_drew_together": ["Si97–N95", "N104–Ta68"]}, "outcome": "One saddle was found on the path.", "values": [{"quantity": "barrier", "definition": "The energy of the saddle less that of the adsorbed complex. The path itself starts 0.14 eV above the latter, and no barrier between those two was calculated.", "eV": null, "withheld_because": ["It's mostly the gap between the path's start and a complex at another site, whose slab has another pattern of distortion."]}, {"quantity": "saddle's energy from the gas", "definition": "The energy of the saddle less that of the reactants apart. It's negative where the saddle lies below the gas's level.", "eV": {"r²SCAN+rVV10": -1.91, "rev-vdW-DF2": -1.55, "RPBE": 0.78}, "agreement": "The slab's 2 methods with dispersion agree on the sign, and span 0.36 eV, or 19% of r²SCAN+rVV10's value. RPBE, without dispersion, has the opposite sign to r²SCAN+rVV10."}, {"quantity": "reverse barrier, with further reactions", "definition": "The energy of the saddle less that of the path's end. It isn't that of the equation as written, since other bonds have changed too (in the path's end, Ta67–H99 and Ta80–H98 formed, and Si97–H98 and Si97–H99 parted).", "eV": {"r²SCAN+rVV10": 0.17, "rev-vdW-DF2": 0.17, "RPBE": 0.2}, "agreement": "The slab's 2 methods with dispersion span 0.00 eV, or 0% of r²SCAN+rVV10's value.", "zero_point_term_to_add_eV": {"r²SCAN+rVV10": -0.01}}, {"quantity": "largest rise", "definition": "Each method's own largest rise from one state to a later one, between the reactants and the products, among the states that it calculated. In r²SCAN+rVV10 it's from the adsorbed complex to the saddle.", "eV": null, "withheld_because": ["It's mostly the gap between the path's start and a complex at another site, whose slab has another pattern of distortion."]}, {"quantity": "adsorption energy", "definition": "The energy of the adsorbed complex less that of the reactants apart. It's negative where the gas binds, before it reacts. Only places near the reacting sites were searched.", "eV": {"r²SCAN+rVV10": -2.07, "rev-vdW-DF2": -1.46, "RPBE": 0.66}, "agreement": "The slab's 2 methods with dispersion agree on the sign, and span 0.61 eV, or 29% of r²SCAN+rVV10's value. RPBE, without dispersion, has the opposite sign to r²SCAN+rVV10."}, {"quantity": "reaction energy, with further reactions", "definition": "The energy of the path's end less that of the reactants apart. It's negative where the step releases energy. The product is the minimum in which this path ends, and may not be the lowest. It isn't that of the equation as written, since other bonds have changed too (in the path's end, Ta67–H99 and Ta80–H98 formed, and Si97–H98 and Si97–H99 parted).", "eV": {"r²SCAN+rVV10": -2.08, "rev-vdW-DF2": -1.71, "RPBE": 0.58}, "agreement": "The slab's 2 methods with dispersion agree on the sign, and span 0.37 eV, or 18% of r²SCAN+rVV10's value. RPBE, without dispersion, has the opposite sign to r²SCAN+rVV10."}, {"quantity": "reaction energy to the lowest product found", "definition": "The same equation's energy, to the lowest product of a separate search over sites and conformers, which a learned potential proposed and DFT relaxed. No path to that product was calculated. This case's series take this value. Its route or site, before it relaxed: with only the ligand brought to a Ta atom bonded to five N. In it Ta75 is bonded to N104, N90, N86, N91, N87 and N59; Si97 is bonded to H98, H100, H99, Ta76 and Ta73; N104 is bonded to C105, C102 and Ta75.", "eV": {"r²SCAN+rVV10": -2.73, "rev-vdW-DF2": -2.32, "RPBE": -0.58}, "agreement": "The slab's 2 methods with dispersion agree on the sign, and span 0.41 eV, or 15% of r²SCAN+rVV10's value. RPBE, without dispersion, has the same sign as r²SCAN+rVV10."}], "notes": ["No rate is given, since the barrier or the vibrations that were calculated don't support one.", "rev-vdW-DF2's values are less sure, since the program warned of the saddle, the path's end and the adsorbed complex (density in vacuum).", "In rev-vdW-DF2 the atoms' moments differ much from r²SCAN+rVV10's in the surface before the step, the saddle, the path's end and the adsorbed complex.", "RPBE's values are less sure, since the program warned of the saddle, the path's end and the adsorbed complex (density in vacuum).", "In RPBE the atoms' moments differ much from r²SCAN+rVV10's in the surface before the step and the adsorbed complex."], "states": {"about": "All of these are r²SCAN+rVV10's, unless a key names another method. An atom's number is its place in the cell, and a bonded neighbour is any atom within about 1.3 times the sum of the covalent radii, which at a saddle can be a mere contact. Energies count from the surface before the step, with any arriving gas far away. An imaginary wavenumber is from DFT's curvature along a direction that the optimiser's model gave, so its size is a lower limit. Stiff vibrations are the harmonic ones above 1300 cm⁻¹, of the atoms around the reacting bonds alone. Atoms' moments are Hirshfeld's. Where a molecule has no bound empty level, its LUMO is a state of its box. A d band's centre is taken from 10 eV below the Fermi level to 5 eV above. The dipole is the whole cell's, and is positive where its positive end is on top.", "in_order": [{"state": "the surface before the step", "is": "a minimum", "bonded_neighbours_Å": {"Ta68": "N52 2.13, N83 2.15, N84 2.21, N95 2.26, N96 2.31", "N95": "Ta36 2.21, Ta68 2.26, Ta67 2.26, Ta80 2.31, Ta79 2.31"}, "bader_charges_e": {"Ta68": 1.81, "N95": -1.77}, "moments_muB": {"cell": 0.12, "Ta68": 0.02, "N95": 0.0}, "work_function_eV": 3.34, "d_band_centres_from_the_fermi_level_eV": {"Ta68": -0.02}, "dipole_e_Å": 0.33}, {"state": "the arriving gas", "is": "a molecule of SiC₆H₁₇N", "lengths_Å": {"Si97–N104": 1.72}, "stiff_vibrations_per_cm": [1373, 1407, 2146, 2210, 2216, 3000, 3028], "bonded_neighbours_Å": {"Si97": "H99 1.48, H100 1.48, H98 1.49, N104 1.72", "N104": "C102 1.47, C105 1.47, Si97 1.72"}, "bader_charges_e": {"Si97": 2.9, "N104": -1.54}, "homo_lumo_gap_eV": {"r²SCAN+rVV10": 4.97}}, {"state": "the adsorbed complex", "is": "a minimum off the path, the lowest that was found with the gas whole, which may lie at another site", "energy_eV": -2.07, "lengths_Å": {"Si97–N104": 1.83, "Si97–N90": 1.74, "H98–Ta75": 1.97}, "bonded_neighbours_Å": {"Ta75": "H98 1.97, N87 2.18, N59 2.20, N86 2.25, N91 2.25, N90 2.34", "N90": "Si97 1.74, Ta47 2.25, Ta75 2.34, Ta78 2.39, Ta79 2.42, Ta74 2.47", "Si97": "H100 1.50, H99 1.65, H98 1.67, N90 1.74, N104 1.83", "H98": "Si97 1.67, Ta75 1.97", "N104": "C102 1.51, C105 1.52, Si97 1.83, Ta79 2.51"}, "bader_charges_e": {"Ta75": 1.81, "N90": -2.07, "Si97": 2.94, "H98": -0.66, "N104": -1.45, "sum over the atoms from the gas": 0.16}, "moments_muB": {"cell": 0.65, "Ta75": 0.0, "N90": 0.0, "Si97": 0.0, "H98": 0.0, "N104": 0.0}, "work_function_eV": 2.88, "dipole_e_Å": 0.72, "other_bonds_since_the_reactants": "Ta75–H98, Ta78–H99, Ta79–N104 and N90–Si97 formed, and Ta34–N93, Ta42–N85 and Ta44–N87 parted"}, {"state": "the path's start", "is": "a minimum", "energy_eV": -1.93, "lengths_Å": {"Si97–N104": 2.0, "Si97–N95": 1.8, "N104–Ta68": 2.35}, "other_bonds_since_the_reactants": "Ta67–H99, Ta79–H100 and Ta80–H98 formed"}, {"state": "the saddle", "is": "a saddle", "energy_eV": -1.91, "lengths_Å": {"Si97–N104": 2.1, "Si97–N95": 1.82, "N104–Ta68": 2.29}, "imaginary_wavenumber_per_cm": 163, "stiff_vibrations_per_cm": [1310, 1338, 1350, 1380, 1413, 3052, 3101], "bonded_neighbours_Å": {"Ta68": "N84 2.16, N83 2.19, N96 2.25, N52 2.25, N104 2.29, N95 2.34", "N95": "Si97 1.82, Ta80 2.29, Ta36 2.30, Ta67 2.33, Ta68 2.34, Ta79 2.35", "Si97": "H99 1.70, H98 1.73, H100 1.75, N95 1.82, N104 2.10", "N104": "C102 1.52, C105 1.52, Si97 2.10, Ta68 2.29"}, "bader_charges_e": {"Ta68": 1.95, "N95": -2.02, "Si97": 2.04, "N104": -1.28, "sum over the atoms from the gas": -0.41}, "moments_muB": {"cell": 0.27, "Ta68": -0.01, "N95": 0.0, "Si97": 0.22, "N104": 0.05}, "work_function_eV": 2.95, "dipole_e_Å": 0.71, "other_bonds_since_the_reactants": "Ta67–H99, Ta79–H100 and Ta80–H98 formed"}, {"state": "the path's end", "is": "a minimum", "energy_eV": -2.08, "lengths_Å": {"Si97–N104": 2.83, "Si97–N95": 1.85, "N104–Ta68": 2.1}, "stiff_vibrations_per_cm": [1306, 1378, 1403, 1413, 1444, 1512, 3025, 3089], "bonded_neighbours_Å": {"Ta68": "N104 2.10, N84 2.14, N83 2.16, N96 2.26, N52 2.39, N95 2.41", "N95": "Si97 1.85, Ta80 2.28, Ta67 2.30, Ta79 2.31, Ta36 2.34, Ta68 2.41", "Si97": "H100 1.68, H99 1.87, H98 1.89, N95 1.85", "N104": "C105 1.49, C102 1.49, Ta68 2.10"}, "bader_charges_e": {"Ta68": 2.08, "N95": -2.01, "Si97": 1.49, "N104": -1.16, "sum over the atoms from the gas": -0.73}, "moments_muB": {"cell": 0.16, "Ta68": -0.01, "N95": 0.0, "Si97": 0.01, "N104": 0.0}, "work_function_eV": 3.13, "dipole_e_Å": 0.53, "other_bonds_since_the_reactants": "Ta67–H99, Ta72–C107, Ta72–H121, Ta79–H100 and Ta80–H98 formed, and Si97–H98 and Si97–H99 parted"}]}, "structures": {"about": "Positions in Å of the reacting groups and the atoms that hold them, with the vacuum along +z. The slab is periodic in its plane, so two bonded atoms may be printed a cell apart. The minima and saddles are r²SCAN+rVV10's.", "the path's start": "Ta36 2.94 0.00 8.12; N52 4.65 1.38 8.11; Ta67 4.74 -1.70 10.25; Ta68 4.81 1.67 10.31; Ta72 7.69 1.51 10.19; Ta79 1.42 -1.58 10.28; Ta80 1.42 1.53 10.28; N83 6.16 -0.05 10.50; N84 6.33 3.17 10.58; N95 3.14 0.01 10.39; N96 3.10 3.13 10.33; Si97 3.11 -0.06 12.19; H98 1.88 1.09 12.17; H99 4.20 -1.29 12.15; H100 1.87 -1.24 12.14; C101 4.56 3.76 13.48; C102 3.71 2.52 13.27; C103 3.00 2.14 14.57; N104 4.45 1.36 12.61; C105 5.59 0.99 13.56; C106 5.72 -0.48 13.96; C107 6.97 1.52 13.16; H108 5.29 3.64 14.29; H109 5.16 4.02 12.59; H110 3.92 4.60 13.73; H111 2.93 2.80 12.55; H112 3.69 1.95 15.39; H113 2.36 1.27 14.44; H114 2.36 2.98 14.88; H115 5.35 1.51 14.49; H116 6.08 -1.11 13.15; H117 4.79 -0.89 14.33; H118 6.46 -0.53 14.77; H119 6.95 2.54 12.79; H120 7.63 1.49 14.04; H121 7.45 0.83 12.44", "the saddle": "Ta36 2.94 -0.01 8.14; N52 4.65 1.38 8.10; Ta67 4.72 -1.70 10.27; Ta68 4.81 1.66 10.33; Ta72 7.69 1.50 10.20; Ta79 1.43 -1.58 10.29; Ta80 1.43 1.53 10.29; N83 6.16 -0.05 10.50; N84 6.34 3.17 10.56; N95 3.15 0.01 10.43; N96 3.10 3.12 10.33; Si97 3.10 -0.07 12.25; H98 1.86 1.13 12.16; H99 4.23 -1.33 12.14; H100 1.83 -1.27 12.13; C101 4.62 3.83 13.43; C102 3.78 2.57 13.25; C103 3.11 2.21 14.57; N104 4.53 1.43 12.59; C105 5.68 1.06 13.52; C106 5.80 -0.40 13.94; C107 7.06 1.57 13.11; H108 5.36 3.74 14.23; H109 5.19 4.10 12.54; H110 3.97 4.68 13.68; H111 2.98 2.83 12.55; H112 3.82 2.05 15.39; H113 2.49 1.32 14.48; H114 2.46 3.04 14.87; H115 5.46 1.59 14.45; H116 6.13 -1.04 13.11; H117 4.86 -0.80 14.33; H118 6.55 -0.46 14.73; H119 7.05 2.59 12.73; H120 7.73 1.54 13.98; H121 7.53 0.87 12.40", "the path's end": "Ta36 2.96 0.00 8.19; N52 4.65 1.38 8.13; Ta67 4.68 -1.69 10.30; Ta68 4.85 1.67 10.49; Ta72 7.71 1.50 10.21; Ta79 1.46 -1.58 10.26; Ta80 1.46 1.52 10.32; N83 6.15 -0.05 10.54; N84 6.36 3.20 10.47; N95 3.13 -0.01 10.52; N96 3.11 3.11 10.36; Si97 2.94 -0.24 12.35; H98 1.70 1.17 12.15; H99 4.23 -1.57 12.13; H100 1.72 -1.38 12.13; C101 4.68 4.16 13.38; C102 4.01 2.79 13.26; C103 3.47 2.37 14.63; N104 4.88 1.79 12.58; C105 6.00 1.39 13.49; C106 5.93 -0.05 13.96; C107 7.41 1.69 12.97; H108 5.50 4.16 14.11; H109 5.16 4.50 12.45; H110 3.96 4.93 13.69; H111 3.14 2.91 12.62; H112 4.24 2.34 15.40; H113 3.00 1.39 14.57; H114 2.72 3.09 14.95; H115 5.91 2.02 14.38; H116 6.07 -0.74 13.13; H117 4.97 -0.27 14.43; H118 6.73 -0.24 14.69; H119 7.51 2.68 12.54; H120 8.13 1.61 13.80; H121 7.75 0.87 12.30"}, "notes_on_the_results": {"doubts": ["The program warned of the electronic state or energy of the lowest product (changed order, unconfirmed state).", "By the path's end, Ta67–H99 and Ta80–H98 formed, and Si97–H98 and Si97–H99 parted too. The equation doesn't show that, and the energies include it.", "The program warned of the electronic state or energy of the path's start (changed order, unconfirmed state).", "The program warned of the electronic state or energy of the saddle (changed order, unconfirmed state).", "The program warned of the electronic state or energy of the path's end (changed order, unconfirmed state).", "The program warned of the electronic state or energy of the adsorbed complex (changed order, density in vacuum, unconfirmed state)."]}, "run_times": ["search for the step's paths with the learned potential PET-MAD and D3(BJ), 2 runs (121 atoms): 5,832 to 5,902 s each on 16 vCPUs (AMD EPYC, Intel Xeon).", "first guesses at the step's saddles with the learned potential PET-MAD and D3(BJ), 2 runs (121 atoms): 418 to 615 s each on 16 vCPUs (AMD EPYC, Intel Xeon).", "searches for saddles and their ends with a learned potential, and not DFT, 6 runs (121 atoms): 14 to 586 s each on one shared H100.", "turning groups about their bonds, with no energies, 2 runs: 3 s each on 4 vCPUs (Intel Xeon).", "relaxations with a learned potential, and not DFT, 3 runs (121 atoms): 48 to 84 s each on one shared H100.", "checks of the proposed structures with the learned potential PET-MAD and D3(BJ), 3 runs (121 atoms): 39 to 360 s each on 8 vCPUs (AMD EPYC, Intel Xeon).", "r²SCAN+rVV10 relaxation in our DFT code, with the learned potential PET-MAD choosing the steps (96 atoms): 618 s on 16 vCPUs (AMD EPYC).", "a run of our DFT code that needed more memory (96 atoms): 10,564 s on 16 vCPUs (AMD EPYC).", "r²SCAN+rVV10 single point in our DFT code, with a search for lower electronic states, 16 runs (96 to 121 atoms): 1,715 to 10,962 s each on 32 vCPUs (AMD EPYC, AMD EPYC 9755, Intel Xeon, Intel Xeon 6975P-C).", "r²SCAN+rVV10 relaxation of a molecule in our DFT code, with the learned potential PET-MAD choosing the steps (25 atoms): 37 s on 8 vCPUs (AMD EPYC).", "r²SCAN+rVV10 single point of a molecule in our DFT code, with a search for lower electronic states (25 atoms): 50 s on 8 vCPUs (AMD EPYC).", "r²SCAN+rVV10 search for saddles and their ends in our DFT code, with the learned potential PET-MAD choosing the steps, 2 runs (121 atoms): 44,480 to 56,902 s each on 32 vCPUs (AMD EPYC, Intel Xeon).", "r²SCAN+rVV10 relaxation in our DFT code, with the learned potential PET-MAD choosing the steps, 12 runs (121 atoms): 2,970 to 6,918 s each on 32 vCPUs (AMD EPYC, Intel Xeon).", "search for the lowest product with the learned potential PET-MAD and D3(BJ) (121 atoms): 412 s on 16 vCPUs (AMD EPYC).", "rev-vdW-DF2 single point of a molecule in our DFT code, with a search for lower electronic states (25 atoms): 27 s on 8 vCPUs (AMD EPYC).", "RPBE single point of a molecule in our DFT code, with a search for lower electronic states (25 atoms): 16 s on 8 vCPUs (AMD EPYC).", "rev-vdW-DF2 single point in our DFT code, with a search for lower electronic states, 4 runs (96 to 121 atoms): 356 to 610 s each on 32 vCPUs (AMD EPYC).", "RPBE single point in our DFT code, with a search for lower electronic states, 4 runs (96 to 121 atoms): 631 to 3,272 s each on 32 vCPUs (AMD EPYC, Intel Xeon).", "r²SCAN+rVV10 force constants by finite differences in our DFT code, 5 runs (121 atoms): 8,189 to 10,497 s each on 32 vCPUs (AMD EPYC).", "r²SCAN+rVV10 force constants by finite differences in our DFT code (25 atoms): 372 s on 8 vCPUs (AMD EPYC).", "r²SCAN+rVV10 force constants by finite differences in our DFT code, 2 runs (96 atoms): 6,905 to 7,672 s each on 16 vCPUs (AMD EPYC 9755, Intel Xeon).", "rev-vdW-DF2 single points on 3 structures in our DFT code, with a search for lower electronic states (121 atoms): 1,344 s on 32 vCPUs (AMD EPYC).", "RPBE single points on 3 structures in our DFT code, with a search for lower electronic states (121 atoms): 2,832 s on 32 vCPUs (AMD EPYC)."]}